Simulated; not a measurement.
{"formula": "Li5UO6", "space_group": "C2/m", "property": "relaxed structure and formation energy", "method": {"name": "r²SCAN", "program": "dft", "known_error": "On compounds of Pa to Cm in our tests, with or without rVV10, it missed over 50 measured formation enthalpies by 0.07 to 0.08 eV per atom and 147 volumes by 2.2% on average. Its competing phases and elements may have used any of our builds. Put on one zero, their energies agreed within 0.13 meV per atom in nine of ten, but about one magnetic run in fifty ended in another state."}, "notes": ["A learned potential took the relaxation's first steps, and DFT finished it. No distortion of lower symmetry was looked for, except any that an order of spins or orbitals brings, so the crystal may be unstable against one.", "The values with spin–orbit coupling rest on a further run, with no atom moved and the spins started along c. All the others leave it out. With Pa to Cm we haven't tested the coupling's effect on the formation energy against measurement, and it can differ much between functionals and between programs.", "The hull is built from a list of measured and predicted phases of these elements, in the same method. Most of those were relaxed by a learned potential and then loosely by DFT, which in a few left the potential's cell as it was.", "In our tests the cohesive energies of Th to Cm missed by up to 1 eV per atom.", "The states at the Fermi level are averaged over about 0.1 eV.", "A label such as Li1 counts that element's sites, in the structure's order.", "The formation energy is relative to bcc Li, α-U and O₂ molecules.", "Our list of phases has no other structure of this formula, so none was compared.", "Uranium has no stable isotope, so this crystal is radioactive.", "Without a U, r²SCAN can turn an insulating oxide or halide with moments into a metal.", "r²SCAN can give a metal moments that are too large, or that the real one lacks, and can choose the wrong order."], "caution": "Some of these results are doubtful; see the notes after them.", "structure": {"cell": {"a": 5.205, "b": 9.078, "c": 5.137, "beta": 108.88}, "sites": [["Li", "2a", 0, 0, 0], ["Li", "4g", 0, 0.3123, 0], ["Li", "4h", 0, 0.1668, 0.5], ["U", "2d", 0, 0.5, 0.5], ["O", "4i", 0.2562, 0, 0.7346], ["O", "8j", 0.2425, 0.3394, 0.7444]], "relaxed_in": "r²SCAN", "before_relaxation": {"source": "a calculated one from the Alexandria database", "space_group": "C2/m", "cell": {"a": 5.276, "b": 9.172, "c": 5.219, "beta": 109.22}, "sites": [["Li", "2a", 0, 0, 0], ["Li", "4g", 0, 0.3149, 0], ["Li", "4h", 0, 0.1666, 0.5], ["U", "2d", 0, 0.5, 0.5], ["O", "4i", 0.2594, 0, 0.7339], ["O", "8j", 0.2416, 0.3404, 0.7437]]}}, "values": {"formation_energy_eV_per_atom": -2.452, "energy_above_hull_meV_per_atom": 70, "cohesive_energy_eV_per_atom": 4.98, "band_gap_eV": 0.0, "states_at_fermi_level_per_eV_per_atom": 0.42, "unenhanced_sommerfeld_coefficient_mJ_per_K2_per_mol_of_atoms": 0.98, "density_g_per_cm3": 5.33, "volume_Å3_per_atom": 9.57, "magnetic_order": "ferromagnetic", "kind_of_order_is_decided_in_this_method": false, "net_moment_μB_per_formula_unit": 0.99, "formation_energy_with_spin_orbit_eV_per_atom": -2.495, "band_gap_with_spin_orbit_eV": 0.0, "states_at_fermi_level_with_spin_orbit_per_eV_per_atom": 0.55, "dimensions_of_bonding": 3, "is_polar": false, "nearest_neighbours_Å": {"U–O": 2.01, "Li–O": 2.07}, "neighbours": {"Li1": "6 O (4 at 2.12 and 2 at 2.19 Å) [LiO₆ octahedron, angles 87 to 93°]", "Li2": "6 O (2 at 2.07, 2 at 2.11 and 2 at 2.29 Å) [LiO₆ octahedron, uneven bonds, angles 83 to 97°]", "Li3": "6 O (2 at 2.11, 2 at 2.12 and 2 at 2.14 Å) [LiO₆ octahedron, angles 85 to 93°]", "U": "6 O (2 at 2.01 and 4 at 2.07 Å) [UO₆ octahedron]", "O1": "1 U at 2.01 Å and 5 Li (2 at 2.12, 1 at 2.19 and 2 at 2.29 Å)", "O2": "1 U at 2.07 Å and 5 Li at 2.07 to 2.14 Å"}, "shortest_distances_of_other_pairs_Å": {"Li–Li": 2.83, "Li–U": 3.01}, "lowest_mixture_of_other_formulas": [{"formula": "Li6UO6", "space_group": "R-3m", "share_of_atoms": 0.542, "formation_energy_eV_per_atom": -2.568, "structure_is_from": "the Materials Project"}, {"formula": "Li4UO5", "space_group": "I4/m", "share_of_atoms": 0.417, "formation_energy_eV_per_atom": -2.711, "structure_is_from": "the Materials Project"}, {"formula": "O2", "space_group": "C2/m", "share_of_atoms": 0.042, "formation_energy_eV_per_atom": -0.028, "structure_is_from": "the Materials Project"}], "energy_above_that_mixture_meV_per_atom": 70}, "notes_on_the_results": {"notes": ["Through their 6 O, Li1 and Li2 each share edges with 10 Li and 2 U, and corners with 4 Li (Li–O–Li 171 to 176°) and 2 U. Through its 6 O, Li3 shares edges with 9 Li and 3 U, and corners with 6 Li (Li–O–Li 171 to 176°). Through its 6 O, U shares edges with 12 Li, and corners with 6 Li.", "The magnetic order is undecided, since the lowest states are too close to rank with confidence.", "Its Fermi level lies about 0.4 eV below a gap of about 2.0 eV, with 1 hole between them for every 12 atoms.", "Spin–orbit coupling takes its largest spin moment from 0.15 to 0.06 μB."]}, "run_times": {"relaxation_and_ground_state": ["The learned potential PET-OMat, first guess at the structure, which DFT may not use (12 atoms): 7 s on 4 vCPUs (AMD EPYC).", "r²SCAN single point, 12 runs (12 atoms): from 14 s (100 k-points, spin-polarised) to 72 s (180 k-points, spin-polarised, light settings) on 4 vCPUs (Intel Xeon), summing to 5.9 min.", "r²SCAN single point, 22 runs: from 10 s (12 atoms, 180 k-points, spin-polarised, light settings) to 32 s (24 atoms, 96 k-points, spin-polarised, light settings) on 16 vCPUs (Intel Xeon), summing to 6.8 min.", "r²SCAN relaxation, 2 runs (12 atoms): 77 s (900 k-points, 5 steps) and 95 s (336 k-points, spin-polarised, 7 steps) on 16 vCPUs (Intel Xeon).", "r²SCAN single point with band energies, 3 runs (12 atoms, 900 k-points, spin-polarised): from 28 s (bands at 77 k-points) to 45 s (bands at 631 k-points) on 16 vCPUs (Intel Xeon), summing to 1.9 min.", "r²SCAN single point with density of states (12 atoms, 180 k-points, 1,440-point k-mesh for the density of states, spin-polarised): 27 s on 16 vCPUs (Intel Xeon).", "r²SCAN+SOC single point with density of states (12 atoms, 180 k-points, 1,440-point k-mesh for the density of states): 62 s on 16 vCPUs (Intel Xeon).", "Together these used 3.9 vCPU-hours."]}}